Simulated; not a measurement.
{"formula": "RbMnRhCl6", "space_group": "P312", "property": "magnetic ordering temperature, exchange couplings and magnons", "method": {"name": "r²SCAN+U+rVV10 (U = 1.7 eV on Mn) fit to collinear orders' energies, with a classical Monte Carlo", "program": "The DFT code and UppASD 6.0.2", "known_error": "On oxides and fluorides with a U it was mostly too low, and came within a quarter of the measured ordering temperature for 7 of 9 in our first test but only 1 of 11 in a second, where it gave 0.1 to 2 times the measured one, and it was far too high for a ferromagnetic iodide."}, "notes": ["These values belong to the calculated collinear order, which may well not be the real one, and another order would have others.", "The couplings are from the energies of collinear orders, with the relaxed crystal held. 10 runs were made, in cells of up to 36 atoms. The k-meshes have 12 to 32 points.", "The model leaves out anisotropy, which can hold a collinear order against a small gain.", "The Curie–Weiss temperature is much rougher than an ordering temperature, and can have the wrong sign where couplings compete.", "A coupling's neighbours are the number of such pairs that an atom of its first site has, on average.", "With the same couplings, quantum spins S would have mean-field and Curie–Weiss temperatures (S + 1)/S times as large as these classical ones.", "With a U the couplings and magnons may still be too strong. Classical spins order too low, which can hide that in the temperature.", "The remaining notes are on the crystal's structure and ground state.", "In our tests on five chlorides and bromides, the gap in r²SCAN with a U was up to 1.5 eV too narrow.", "r²SCAN+U+rVV10 can choose the wrong magnetic order, or give one to a crystal that really has none."], "caution": "The crystal's structure or ground state is in some doubt; see the notes after the results.", "values": {"curie_temperature_K": null, "mean_field_temperature_K": null, "curie_weiss_temperature_K": 0.24, "model_keeps_the_order": false, "magnon_bandwidth_meV": null, "mean_spins_with_what_they_induce_μB": {"Mn": 5.0}, "chief_couplings": [{"pair": "Mn–Mn", "distance_Å": 6.31, "neighbours": 6, "J_meV": 0.01}, {"pair": "Mn–Mn", "distance_Å": 7.3, "neighbours": 2, "J_meV": -0.01}]}, "structure": {"cell": {"a": 6.308, "c": 7.297}, "sites": [["Rb", "1a", 0, 0, 0], ["Mn", "1d", "1/3", "2/3", 0.5], ["Rh", "1f", "2/3", "1/3", 0.5], ["Cl", "6l", 0.3724, 0.0218, 0.6872]], "relaxed_in": "r²SCAN+U+rVV10 (U = 1.7 eV on Mn)", "starting_structure": "a calculated one from the Alexandria database"}, "ground_state": {"method": "r²SCAN+U+rVV10", "program": "dft", "energy_above_hull_meV_per_atom": 36, "magnetic_order": "ferromagnetic", "kind_of_order_is_decided_in_this_method": false}, "notes_on_the_results": {"notes": ["They are fitted to E = −Σ J e·e over pairs of unit vectors, so a positive J favours parallel spins. There are 2 couplings, out to 7.3 Å, which take in those of longer bonds. The fit misses the energies by 0.00 meV per spin, where those energies span 0.07 meV per spin.", "All of one atom's couplings add up to: Mn +0.06 meV.", "Cooled in UppASD, the model ends in another collinear order, 0.01 meV per spin below this order. That gain is 31.4% of the cooled state's energy. In that state the Mn–Mn pairs at 7.30 Å that are parallel in this order have a mean cosine of −1.00.", "In a classical Monte Carlo (UppASD) the cooled state orders at 0.26 K, against 0.36 K in mean field. Since that state isn't the collinear order that was calculated, neither of its temperatures is given as a value.", "The remaining notes are on the crystal's structure and ground state.", "The magnetic order is undecided, since the lowest states are too close to rank with confidence."]}, "run_times": {"this_property": ["r²SCAN+U+rVV10 single point, 8 runs (spin-polarised): from 16 s (18 atoms, 24 k-points) to 36 s (36 atoms, 15 k-points) on 16 vCPUs (Intel Xeon), summing to 3.2 min.", "r²SCAN+U+rVV10 single point, 2 runs (18 atoms, 32 k-points, spin-polarised): 40 to 46 s each on 4 vCPUs (Intel Xeon).", "UppASD, classical Heisenberg Monte Carlo temperature scan with the model's ground state (1 spin and 4 couplings per cell, supercells of some thousands of spins): 18 s on 16 vCPUs (Intel Xeon).", "Together these used 61 vCPU-minutes."]}}